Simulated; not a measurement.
{"film": "amorphous In–Zn oxide (In:Zn = 1:5)", "defect": "one added H", "method": "Plane-wave PAW DFT in VASP 6.6.1, with the potentials In_d, Ga_d_GW, Zn, O and H, at 450 eV, in a periodic amorphous cell of about 72 metal atoms, made self-consistent at the one k-point (¼, ¼, ¼). Each run begins with a rough one in PBEsol, which in a charged cell gives a BRMIX warning, as it starts from neutral atoms. Every run is a single point at a structure that r²SCAN relaxed in our DFT code, in a cell that a learned potential had quenched. A defect's structure is a minimum from a search about one site. It needn't be the lowest there, nor its charge the stable one. The cell has one defect for about 100 O, and a uniform background cancels any charge. Its O are matched to the perfect film's by the least movement, which also names any vacant site, and a distance from the defect is from the nearest of that site and its H. r²SCAN and LAK are meta-GGAs, and HSE06 is a screened hybrid. A quadrupole coupling, as NMR sees it, is C_Q = eQV_zz/h, where V_zz is the largest principal value in size of the electric field gradient at the nucleus, with the atoms at rest and no spin. η is that tensor's asymmetry, from 0 to 1, and near 1 the sign of C_Q means little. Q is 2.85783 for ²H, −25.58 for ¹⁷O, 772 for ¹¹⁵In, 107 for ⁷¹Ga and 122 for ⁶⁷Zn, in mb (Pyykkö, Mol. Phys. 116, 1328, 2018), the last good to 8%. The cores are frozen, so their polarisation is left out. The atoms described are any H, any hydroxyl's O, the nearest metal to any H on metal and, where electrons are trapped, the nearby metal or pair of metals whose spheres gain most s electrons in r²SCAN. Beside an H, those must also match the metals that hold the electrons in our DFT code. If that leaves no O or no metal, the most changed one is added, which is that within 4 Å whose 1s level the defect moves most, up or down. In, Ga and Zn count as bonded to O within 2.65, 2.35 and 2.5 Å, and to H within 2.45, 2.2 and 2.25, and H to O within 1.3.", "film's_making": "The film is modelled by 6 cubic, periodic and stoichiometric cells of 150 atoms, with no surface and no hydrogen of their own. A learned potential cooled each from a melt, at 30 K/ps from 1,900 to 700 K, at no pressure. Most compositions were cooled more slowly, but those like this one then tend to crystallise. 2 more of this film's cells were dropped for beginning to crystallise. r²SCAN relaxed the cells to zero pressure, though a cube keeps a shear stress of about 1 GPa, and aged them: it put a vacancy (neutral, and +2) or a proton at each O, or a hydride beside each metal atom, relaxed, undid that and relaxed again, and kept any form that was over 0.04 eV lower with no O–O or metal–metal bond. A wider search can still find lower ones. A sputtered or ALD film isn't made so, and its structure may differ.", "known_errors": "Against PySCF's r²SCAN with all electrons in 11 small molecules, the gradients at In, Ga and Zn were on average 10 to 12% too small with the usual potentials, and 2 to 4% with semicore ones, which free the next s and p shells. With either they were about 4% too small at O, and 3% too large at H. In four cells of amorphous InGaZnO₄, semicore potentials raised In's by 10%, Ga's by 9% and Zn's by 4%. No value here is corrected for that. In five defects' cells with the usual potentials, a cutoff of 600 eV or four k-points moved an element's in r²SCAN by under 1% on average. No larger cell was tried, and no second code has repeated a film.", "lab_check": "Against seven measured couplings of Zn, Ga and O in crystalline oxides and hydroxides, r²SCAN's median miss was 20%, which misses our bar of 15%, LAK's 20% and HSE06's 18%. r²SCAN's were 20 to 26% too small at three Ga, 43% at the one Zn, and up to 17% too large at three O. With semicore potentials, which we tried afterwards, its median miss was 18%. We found none at In or H, or in a film.", "series": "Quadrupole couplings: added H atoms in amorphous In–Zn oxide (In:Zn = 1:5)", "cell": {"name": "cell 1, site 148", "atoms_with_no_defect": "In12 Zn60 O78", "side_Å": 12.31, "film's_density_g/cm³": 5.92}, "charge": "−1", "hydrogen_is": "H on metal", "atoms_within_4_Å_of_the_defect_or_described_below,_by_their_numbers_in_this_cell,_xyz_in_Å": "H 150: 0.00 0.00 0.00; Zn 34: 1.30 0.55 0.84; Zn 13: -0.95 -1.39 -0.28; Zn 41: 0.94 -0.76 -2.09; O 98: 0.81 -2.31 -0.68; O 143: -1.77 1.86 -0.27; Zn 42: -1.53 0.71 -2.02; O 90: 0.46 1.80 2.07; O 148: 0.77 1.18 -2.49; O 118: -2.66 -0.69 -0.96; O 106: -2.07 -0.31 2.17; O 111: 2.69 1.44 -0.17; Zn 62: -0.69 2.91 0.97; O 78: 2.44 -0.63 1.89; O 149: -0.85 -1.00 -2.92; Zn 70: -0.57 0.59 3.15; Zn 55: 2.43 -2.19 0.54; In 1: -3.25 0.75 0.56; O 113: -1.55 -2.99 0.67; Zn 14: 1.74 2.58 -1.48; O 109: 0.30 3.56 -0.62; Zn 16: 3.64 0.08 -1.30; O 95: 2.77 -1.25 -2.42; Zn 61: -2.17 -2.28 2.31; Zn 68: 0.23 -3.86 0.54", "about_this_form": ["This form came from a search for H on metal, which usually isn't the lowest at this charge: in r²SCAN a hydroxyl beside a metal–metal bond is often lower."], "nuclei": [{"nucleus": "²H of atom 150", "is": "an H on metal", "neighbours_(and_how_many_O_each_metal_has)": "Zn at 1.64 Å (3 O), Zn at 1.71 Å (3 O); nearest O at 2.54 and 2.58 Å", "C_Q_MHz": {"r²SCAN": 0.077, "LAK": 0.079, "HSE06": 0.081}, "η": {"r²SCAN": 0.1, "LAK": 0.1, "HSE06": 0.11}}, {"nucleus": "¹⁷O of atom 98", "is": "the most changed O within 4 Å", "neighbours_(and_how_many_O_each_metal_has)": "Zn at 2.03 Å (3 O), Zn at 2.03 Å (5 O), Zn at 2.05 Å (4 O), Zn at 2.10 Å (4 O), Zn at 2.23 Å (5 O)", "from_the_defect_Å": 2.54, "in_the_perfect_film": "Zn at 1.92 Å (4 O), Zn at 1.96 Å (4 O), Zn at 1.96 Å (4 O), Zn at 2.09 Å (5 O)", "moved_from_there_Å": 1.48, "in_the_perfect_film_in_r²SCAN": {"C_Q_MHz": 1.57, "η": 0.9}, "C_Q_MHz": {"r²SCAN": 2.51, "LAK": 2.41, "HSE06": 2.55}, "η": {"r²SCAN": 0.68, "LAK": 0.69, "HSE06": 0.7}}, {"nucleus": "⁶⁷Zn of atom 34", "is": "the nearest metal to an H on metal", "neighbours": "O at 1.94, 1.94 and 1.95 Å; H at 1.64 Å; nearest metal Zn at 2.97 Å", "from_the_defect_Å": 1.64, "in_the_perfect_film": "O at 1.91, 1.93, 1.96 and 1.99 Å; nearest metal Zn at 2.79 Å", "moved_from_there_Å": 0.14, "in_the_perfect_film_in_r²SCAN": {"C_Q_MHz": 14.1, "η": 0.7}, "C_Q_MHz": {"r²SCAN": -7.9, "LAK": -8.1, "HSE06": -8.2}, "η": {"r²SCAN": 0.35, "LAK": 0.36, "HSE06": 0.35}}], "other_atoms_within_4_Å": {"columns": "the atom (and its neighbours), its distance from the defect in Å, C_Q in MHz in the perfect film in r²SCAN, the same here in r²SCAN, LAK and HSE06, and η here in r²SCAN", "rows": ["Zn 13 (3 O and 1 H, was 4 O) 1.71 -18.8 34.4 35.1 35.1 0.15", "Zn 41 (4 O) 2.41 15.0 32.6 33.3 33.1 0.42", "O 143 (InZn3) 2.58 3.95 4.93 4.64 5.09 0.48", "Zn 42 (5 O) 2.63 25.8 25.5 26.2 25.8 0.47", "O 90 (Zn4) 2.78 0.76 1.01 1.00 1.02 0.36", "O 148 (Zn4) 2.86 -2.38 -2.61 -2.57 -2.71 0.68", "O 118 (InZn3) 2.91 -3.07 -2.82 -2.72 -2.83 0.45", "O 106 (InZn3, was Zn4) 3.01 -2.29 -1.20 -1.15 -1.30 0.61", "O 111 (Zn4) 3.05 -2.30 2.07 2.05 -2.08 0.97", "Zn 62 (4 O) 3.14 11.6 12.2 12.5 12.3 0.33", "O 78 (InZn3) 3.15 2.05 2.23 2.12 2.34 0.48", "O 149 (InZn3) 3.20 -2.68 -2.32 -2.19 -2.47 0.45", "Zn 70 (4 O) 3.25 16.9 16.4 16.8 16.7 0.52", "Zn 55 (5 O) 3.31 -20.4 22.3 22.8 22.4 0.51", "In 1 (5 O) 3.38 -321 -298 -297 -316 0.74", "O 113 (Zn4) 3.43 1.62 -2.35 -2.25 -2.38 0.01", "Zn 14 (4 O) 3.45 -11.3 -9.7 -9.9 -10.2 0.81", "O 109 (Zn4) 3.63 -1.38 1.45 1.37 1.48 0.86", "Zn 16 (4 O) 3.87 14.0 12.1 12.4 12.3 0.70", "O 95 (Zn4) 3.89 3.01 2.95 2.85 2.99 0.37", "Zn 61 (4 O) 3.90 -21.0 -16.5 -16.8 -17.3 0.81", "Zn 68 (4 O) 3.90 29.3 -17.0 -17.3 -17.8 0.97"]}, "run_times": ["r²SCAN ground state, with core levels and field gradients, in VASP, 2 runs (150 to 151 atoms): 479 to 570 s each on 16 vCPUs (AMD EPYC, Intel Xeon).", "LAK ground state, with core levels and field gradients, in VASP (151 atoms): 414 s on 16 vCPUs (AMD EPYC).", "HSE06 ground state, with core levels and field gradients, in VASP (151 atoms): 2,592 s on 16 vCPUs (Intel Xeon)."]}